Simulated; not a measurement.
{"material": "amorphous Si₅₅Al₄₅ oxynitride with 39% N", "family": "silicate glasses and oxynitrides", "design": {"base": "Si", "second": "Al", "second_percent": 45, "third": null, "third_percent": 0, "fourth": null, "fourth_percent": 0, "nitrogen": 39}, "nominal_atomic_percent": {"Al": 18.11, "N": 23.31, "O": 36.46, "Si": 22.13}, "method": "One cell of this glass, which learned potentials quenched from the melt and DFT then relaxed. One cell's values scatter about the glass's. Springs kept the hot anions from pairing. So fast a quench leaves more disorder than a real glass has, and the composition may really crystallise or unmix. VASP then calculated the cells in r²SCAN+rVV10 at one k-point, without spin. A cell counts as relaxed if no force is over 0.15 eV/Å. A learned potential proposes how the ions follow a strain or a field, and directions in which it slides are pinned. That can leave one cell's modulus a fifth too high. The moduli are Voigt's averages, an upper bound. Neighbours are counted within 1.32 times the cation's usual distance to its three nearest anions, and their means are over the cations. The mean bond length averages each kind of bond's median. The formation energy is from the elements' crystals and molecules, whose runs had their own cutoff and k-meshes, with no correction. The electrons' responses are plain r²SCAN's. The spectrum is of independent electrons on a finer mesh, with the empty bands raised by HSE06's shift. Tauc's line is fitted where α is 30,000 to 200,000 per cm, and no gap is given where it ends well below the cells' lowest transitions. The index is at 633 nm, from ε∞ in a finite field, with that spectrum's dispersion.", "check_against_measurements": {"summary": "Against measurements on dense films and bulk glasses of oxides and oxynitrides, this method's mean error, and its root-mean-square error in a change, were: density 1% low and 5% (45 cases); Young's modulus 18% low and 21% (29 cases); index 1% high and 3% (34 cases); dielectric constant κ 3% low and 37% (76 cases); Tauc gap 13% low and 23% (31 cases, and 1 with no value). Over amorphous materials of all sorts, they were 1% high and 2% for 50 bond lengths, and 1% high and 13% for 53 coordination numbers. No formation energy or thermal conductivity was compared.", "properties": {"density": {"bar": "met", "least_change_taken_as_resolved": "12%"}, "Young's modulus": {"bar": "missed, with an error in a change of 21% (23% among films), against a bar of 11% and 64% for predicting no change", "least_change_taken_as_resolved": "26%"}, "refractive index": {"bar": "missed, with an error in a change of 4.1% among films, against a bar of 3.5% and 19% for predicting no change", "least_change_taken_as_resolved": "7%"}, "dielectric constant κ": {"bar": "missed, with an error in a change of 37% (45% among films), against a bar of 15% and 90% for predicting no change", "least_change_taken_as_resolved": "45%"}, "Tauc gap": {"bar": "missed, with an error in a change of 23%, against a bar of 9% and 39% for predicting no change", "least_change_taken_as_resolved": "26%"}, "mean bond length": {"bar": "missed, with an error in a change of 2.7% among films, against a bar of 2% and 22% for predicting no change", "least_change_taken_as_resolved": "4%"}, "mean coordination number": {"bar": "missed, with an error in a change of 13% (15% among films), against a bar of 10% and 69% for predicting no change", "least_change_taken_as_resolved": "17%"}}}, "atoms_in_the_cell": {"Al": 18, "N": 22, "O": 36, "Si": 21}, "density_g_per_cm3": 3.072, "youngs_modulus_gpa": 180.375, "mean_coordination": 4.231, "mean_bond_length_angstrom": 1.765, "formation_energy_ev_per_atom": -2.291, "static_dielectric_constant": 8.438, "refractive_index": 1.802, "tauc_gap_ev": 5.222, "bulk_modulus_gpa": 121.534, "shear_modulus_gpa": 71.998, "electronic_dielectric_constant": 3.185, "hse06_gap_between_levels_at_gamma_ev": 5.019, "failures": [], "structure_from_the_learned_potential": {"cubic_cell_side_angstrom": 10.228, "positions_angstrom": {"Al": [[3.661, 1.089, 3.93], [6.539, 7.774, 7.139], [5.894, 2.002, 2.26], [4.758, 6.128, 2.781], [5.843, 2.54, 5.469], [3.042, 4.179, 5.092], [4.017, 8.15, 4.994], [2.798, 8.086, 0.358], [2.767, 3.641, 2.129], [7.872, 0.496, 0.028], [0.154, 9.706, 0.784], [2.069, 6.04, 2.718], [8.168, 1.593, 3.209], [9.756, 4.086, 3.229], [7.754, 6.252, 2.314], [9.087, 5.171, 6.481], [6.68, 3.119, 8.367], [6.282, 0.474, 7.756]], "N": [[5.302, 2.131, 7.568], [0.996, 4.582, 2.306], [4.903, 0.543, 2.643], [2.972, 0.446, 7.171], [6.998, 3.938, 9.973], [8.955, 7.443, 3.316], [0.374, 9.913, 2.609], [7.684, 1.519, 8.488], [2.38, 1.756, 2.589], [8.339, 4.483, 2.147], [8.118, 10.112, 3.86], [2.75, 3.136, 7.789], [4.426, 7.877, 3.274], [2.209, 3.751, 0.288], [3.964, 2.393, 5.225], [3.43, 4.907, 3.396], [7.571, 1.797, 1.41], [0.232, 2.156, 7.903], [7.992, 8.921, 6.583], [9.795, 3.078, 0.262], [2.744, 8.234, 6.426], [0.037, 7.035, 6.142]], "O": [[1.329, 7.022, 3.909], [5.258, 9.216, 7.335], [0.277, 4.712, 7.409], [1.419, 0.899, 0.186], [5.722, 4.355, 5.674], [3.765, 1.719, 10.123], [6.437, 0.731, 5.859], [9.443, 7.772, 8.521], [3.075, 9.583, 1.362], [0.489, 9.533, 6.756], [8.112, 3.589, 7.055], [3.413, 8.639, 9.109], [6.426, 5.982, 3.686], [8.869, 1.287, 5.939], [7.525, 7.216, 0.868], [5.5, 5.748, 1.265], [1.26, 0.794, 4.917], [1.643, 6.755, 8.349], [2.839, 6.682, 1.311], [9.539, 5.142, 4.662], [1.457, 3.394, 5.514], [5.228, 8.462, 0.86], [5.386, 7.13, 5.817], [4.569, 4.243, 9.395], [0.078, 5.745, 10.195], [9.848, 2.263, 3.394], [0.964, 8.249, 0.141], [6.293, 7.182, 8.758], [4.899, 3.303, 1.616], [6.714, 2.437, 3.856], [3.284, 9.796, 4.731], [8.622, 9.403, 1.284], [2.713, 5.641, 6.076], [9.568, 0.416, 9.715], [7.551, 6.149, 6.322], [6.794, 9.564, 9.507]], "Si": [[9.038, 9.11, 2.868], [3.307, 3.218, 9.393], [7.88, 0.027, 5.504], [4.616, 9.157, 2.2], [9.577, 8.404, 6.992], [1.18, 3.396, 7.115], [10.051, 6.774, 4.42], [3.636, 9.173, 7.661], [3.721, 1.98, 6.935], [2.849, 0.981, 1.036], [1.791, 6.772, 6.717], [1.949, 9.919, 5.962], [5.54, 4.377, 0.473], [0.675, 4.366, 0.627], [0.228, 1.792, 9.569], [0.87, 1.092, 3.378], [8.173, 3.396, 0.857], [8.829, 2.069, 7.359], [0.411, 7.056, 9.35], [6.51, 8.004, 10.132], [6.287, 5.8, 5.309]]}}, "structure_relaxed_by_dft": {"cubic_cell_side_angstrom": 10.194, "positions_angstrom": {"Al": [[3.576, 1.126, 3.937], [6.512, 7.731, 7.103], [5.833, 2.023, 2.188], [4.753, 6.12, 2.781], [5.822, 2.516, 5.451], [3.031, 4.17, 5.087], [4.012, 8.135, 4.991], [2.721, 8.003, 0.306], [2.747, 3.646, 2.121], [7.889, 0.486, 10.184], [0.198, 9.706, 0.802], [2.061, 6.033, 2.723], [8.102, 1.581, 3.163], [9.709, 4.069, 3.231], [7.703, 6.209, 2.278], [9.059, 5.139, 6.463], [6.691, 3.098, 8.316], [6.283, 0.457, 7.747]], "N": [[5.297, 2.114, 7.579], [0.985, 4.578, 2.312], [4.671, 0.629, 2.43], [2.967, 0.441, 7.181], [6.97, 3.933, 9.914], [8.9, 7.41, 3.296], [0.356, 9.875, 2.636], [7.693, 1.503, 8.459], [2.323, 1.777, 2.62], [8.297, 4.447, 2.14], [8.027, 10.067, 3.82], [2.756, 3.146, 7.764], [4.46, 7.878, 3.279], [2.184, 3.733, 0.29], [3.94, 2.396, 5.233], [3.43, 4.906, 3.396], [7.517, 1.777, 1.371], [0.274, 2.148, 7.889], [7.951, 8.888, 6.542], [9.764, 3.049, 0.272], [2.727, 8.204, 6.411], [0.032, 7.012, 6.126]], "O": [[1.318, 7.019, 3.905], [5.254, 9.179, 7.282], [0.294, 4.718, 7.389], [1.483, 0.89, 0.256], [5.743, 4.312, 5.672], [3.784, 1.728, 10.096], [6.422, 0.754, 5.845], [9.35, 7.733, 8.488], [3.029, 9.452, 1.343], [0.487, 9.495, 6.773], [8.124, 3.565, 7.014], [3.464, 8.559, 9.085], [6.417, 5.947, 3.68], [8.863, 1.26, 5.913], [7.582, 7.169, 0.808], [5.543, 5.773, 1.274], [1.248, 0.798, 4.93], [1.606, 6.75, 8.345], [2.851, 6.638, 1.309], [9.49, 5.127, 4.652], [1.441, 3.393, 5.481], [5.317, 8.48, 0.87], [5.353, 7.077, 5.801], [4.516, 4.306, 9.364], [0.027, 5.714, 10.17], [9.771, 2.252, 3.402], [0.92, 8.208, 0.142], [6.263, 7.13, 8.717], [4.859, 3.355, 1.593], [6.619, 2.382, 3.801], [3.295, 9.783, 4.728], [8.596, 9.39, 1.26], [2.715, 5.612, 6.09], [9.595, 0.412, 9.675], [7.538, 6.133, 6.309], [6.82, 9.515, 9.409]], "Si": [[8.983, 9.071, 2.845], [3.303, 3.216, 9.376], [7.845, 0.029, 5.471], [4.561, 9.106, 2.149], [9.526, 8.375, 6.968], [1.192, 3.395, 7.092], [10.001, 6.758, 4.404], [3.637, 9.13, 7.643], [3.72, 1.973, 6.947], [2.986, 0.951, 1.137], [1.776, 6.744, 6.708], [1.939, 9.893, 5.973], [5.523, 4.418, 0.44], [0.655, 4.349, 0.637], [0.311, 1.781, 9.564], [0.841, 1.098, 3.389], [8.138, 3.377, 0.837], [8.846, 2.039, 7.34], [0.344, 7.024, 9.324], [6.538, 7.966, 10.073], [6.275, 5.766, 5.3]]}}, "run_times": ["melt and quench on the learned potential PET-MAD-S 1.6 (with VASP's single points, to correct its pressure), 6 runs (97 to 102 atoms): 5,670 to 10,166 s each on 4 vCPUs (AMD EPYC).", "r²SCAN+rVV10 relaxation in VASP, 6 runs (97 to 102 atoms): 201 to 399 s each on 16 vCPUs (AMD EPYC, Intel Xeon).", "r²SCAN response to a field in VASP, 4 runs (97 to 102 atoms): 552 to 905 s each on 16 vCPUs (AMD EPYC, Intel Xeon).", "r²SCAN+rVV10 force constants in VASP, 4 runs (97 to 102 atoms): 306 to 610 s each on 16 vCPUs (AMD EPYC, Intel Xeon).", "r²SCAN+rVV10 elastic constants in VASP, 6 runs (97 to 102 atoms): 449 to 1,187 s each on 16 vCPUs (AMD EPYC, Intel Xeon).", "HSE06 levels in VASP, 4 runs (97 to 102 atoms): 98 to 131 s each on 16 vCPUs (AMD EPYC).", "r²SCAN optical spectrum in VASP, 4 runs (97 to 102 atoms): 373 to 731 s each on 16 vCPUs (AMD EPYC)."]}